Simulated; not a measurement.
{"formula": "YNiAl", "space_group": "P-62m", "property": "relaxed structure and ground state", "method": {"name": "r²SCAN+D4", "program": "dft", "in_general": "The crystal is relaxed with density functional theory in a plane-wave PAW code, using r²SCAN+D4, with spin. That is r²SCAN, a meta-GGA functional, with the D4 correction for dispersion forces. DFT starts from a learned potential's guess (PET-MAD or PET-OMat) where that lies near the starting structure, and from the starting structure too where the guess goes far. A few collinear magnetic orders are tried wherever a moment survives, and the relaxation keeps the starting symmetry unless such an order lowers it. All this is at 0 K, for perfectly ordered crystals, without zero-point energy, spin–orbit coupling or a Hubbard U. D4 adds an attraction between pairs of atoms, whose strength goes by their elements, their numbers of neighbours and their estimated charges, and a term for triples. For many elements the pairs' strength can change abruptly with the number of neighbours, which put steps of up to 40 meV per atom in the energies of their measured crystals as we scaled the cells. Such steps turned up with Be, Na, Mg, K, Ca, Cr, Mn, Fe, Co, Ni, Rb, Sr, Tc, Ru, Pd, In, Sn, Cs, Ba, Eu, Re, Os, Tl and Pb, though seldom with some of them. Smaller ones, of up to about 7 meV per atom, also turned up with some of the other elements, most often Mo and W."}, "notes": ["The dispersion term of r²SCAN+D4 can change abruptly with an atom's number of neighbours. As we scaled measured crystals' cells, this put steps of up to 12 meV per atom in the energies of some with Ni. We didn't check this crystal or its elements' references for such a step. One could make its cell and energy wrong."], "structure": {"cell": {"a": 6.997, "c": 3.8}, "sites": [["Y", "3f", 0.4182, 0, 0], ["Ni", "1a", 0, 0, 0], ["Ni", "2d", "1/3", "2/3", 0.5], ["Al", "3g", 0.7659, 0, 0.5]], "relaxed_in": "r²SCAN+D4", "starting_structure": "a calculated one from the Materials Project", "before_relaxation": {"space_group": "P-62m", "cell": {"a": 6.938, "c": 3.888}, "sites": [["Y", "3f", 0.417, 0, 0], ["Ni", "1a", 0, 0, 0], ["Ni", "2d", "1/3", "2/3", 0.5], ["Al", "3g", 0.7675, 0, 0.5]]}}, "values": {"volume_Å3_per_atom": 17.9, "density_g_per_cm3": 5.4, "formation_energy_eV_per_atom": -0.584, "band_gap_eV": 0.0, "magnetic_order": "none"}, "notes_on_the_results": {"notes": ["Relaxed YNiAl: space group P-62m, 9 atoms in the primitive cell, 17.90 Å³ per atom, 5.40 g/cm³", "Neighbours: Y has 5 Ni (4 at 2.83 and 1 at 2.93 Å), 6 Al (2 at 3.09 and 4 at 3.17 Å) and 4 Y at 3.64 Å. Ni1 has 6 Al at 2.51 Å and 3 Y at 2.93 Å. Ni2 has 3 Al at 2.75 Å and 6 Y at 2.83 Å. Al has 4 Ni (2 at 2.51 and 2 at 2.75 Å), 2 Al at 2.84 Å and 6 Y (2 at 3.09 and 4 at 3.17 Å). The shortest Ni–Ni distance is 3.80 Å.", "Formation energy: −0.584 eV per atom, from hcp Y (space group P6_3/mmc, ferromagnetic in r²SCAN+D4, unlike the real metal; the moments lower it by about 40 meV per atom), ferromagnetic fcc Ni (space group Fm-3m) and fcc Al (space group Fm-3m).", "Magnetism: no moments. No lower state came from starting with parallel spins.", "Band gap (r²SCAN+D4): none, so it is a metal. The density of states at the Fermi level, averaged over about 0.1 eV, is 0.77 per eV per atom."]}, "run_times": {"this_calculation": ["r²SCAN+D4 single point, 5 runs (9 atoms): from 9 s (250 k-points, light settings) to 16 s (250 k-points, spin-polarised, light settings) on 4 vCPUs (AMD EPYC), summing to 63 s.", "r²SCAN+D4 relaxation (9 atoms, 270 k-points, 5 steps): 17 s on 4 vCPUs (AMD EPYC).", "r²SCAN+D4 relaxation (9 atoms, 637 k-points, 5 steps): 13 s on 16 vCPUs (Intel Xeon).", "r²SCAN+D4 single point with band energies (9 atoms, 396 k-points, bands at 144 k-points): 36 s on 16 vCPUs (Intel Xeon).", "Together these used 18 vCPU-minutes."]}}